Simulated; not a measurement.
{"material": "amorphous SiO₂/largely crystalline HfO₂ with an oxide layer of 75% Dy and 25% Rb", "family": "dipole layers between amorphous silica and largely crystalline hafnia", "design": {"dopant": "Rb", "codopant": "Dy", "share": 75}, "added_cations_1e14_per_cm2": {"Dy": 5.44, "Rb": 1.81}, "method": "Learned potentials made this structure. NEP89 quenched the two films, and PET-MAD relaxed them, and then, with every mass set to 25 u, melted the middle of the stack at 5000 K, held it at 3200 K for 4.5 ps, cooled it to 1400 K in 9 ps and then to 100 K, and relaxed it. r²SCAN in our DFT code at 500 eV (PAW, Γ point, dipole correction) then relaxed it for up to 12 steps, towards 0.12 eV/Å. Atoms tagged 0 stayed where the potentials put them, and those tagged 2 moved as one body. The undoped stacks' and crystalline oxides' values were calculated beforehand in our DFT code, with the same PAW files. A threshold shift is the vacuum step of a blank, which is the same stack with a layer of HfO₂, less this stack's. The learned potential is poor for open 4f shells, so it melted Y in place of Dy, and only the DFT relaxation tells the two apart. There Dy is trivalent, with its 4f electrons held in the core, so their levels are left out of the gap.", "check_against_measurements": "This method missed its check: for six elements, differences between mean shifts were 0.32 V off, where 0.25 was allowed and predicting no change gives 0.44. That supports a large change's direction, and not its size. The other quantities are unchecked. Measured with Dy alone, in other stacks: about −0.25 V from a 1 nm cap, of which an unknown share reached the interface (Van Elshocht et al., Journal of Vacuum Science and Technology B 27, 209, 2009). No measured shift was compared for Rb.", "limits": "There is no silicon channel, gate metal or fixed charge, and the layer was put at the interface by hand. The potentials have no explicit long-range electrostatics. PET-MAD's energies favour large dipoles more than r²SCAN's do, so it probably exaggerates differences between layers. The slab's free faces can set its gap. The melt's height is fixed by an assumed volume for each oxide, which the added thickness mostly repeats.", "note": "This is one small glass. Its step scatters from glass to glass by 0.6 to 1.2 V, depending on the layer, so only the mean of many is a prediction. A state's shares are as our DFT code divides it among the atoms, and another division would give other shares.", "caution": "Some of these results are doubtful; see the notes after them.", "zero_of_the_shifts": "The blank only adds HfO₂ to HfO₂, which should shift nothing, yet its vacuum step lies 0.26 ± 0.05 V from that of the stack with no layer, for an unknown cause. So the zero of these shifts is unsure by about that much, and those from the blank were mostly more negative than the measured ones.", "threshold_shift_of_all_cells_V": {"mean": -0.789, "standard_error": 0.092, "cells": 127, "mean_from_the_stack_with_no_layer": -0.521}, "r2SCAN": {"vacuum_step_hafnia_less_silica_eV": -0.827, "slab_gap_eV": 3.91, "highest_filled_state_shares": {"O": 0.94, "Si": 0.02, "Hf": 0.02, "Dy": 0.01, "Rb": 0.0}, "lowest_empty_state_shares": {"O": 0.42, "Si": 0.0, "Hf": 0.57, "Dy": 0.01, "Rb": 0.0}, "threshold_shift_V": -1.101, "largest_force_left_eV_per_angstrom": 0.119, "dopants": {"Dy": {"effective_coordination_number": 5.47, "oxygen_bond_angstrom": 2.294, "share_of_its_oxygens_on_Si": 0.36, "share_of_its_oxygens_on_Hf": 0.76}, "Rb": {"effective_coordination_number": 6.42, "oxygen_bond_angstrom": 3.111, "share_of_its_oxygens_on_Si": 0.8, "share_of_its_oxygens_on_Hf": 0.2}}, "Si_O_Si_bridges": 42, "oxygens_on_one_Si": 12, "O_O_bonds": 0}, "structure_from_the_learned_potentials": {"cell_angstrom": [10.5, 10.5, 29.0], "elements": "O O O O Si O O Si Si Si O O Si O O O O Si Si O O O O O Si Si O Si O O O O O Si Si Si O Si Si Si Si O O O O O O Si O O O O O O O O O O Si Si Si O O Si O O Si O O O Si O O O O O Hf O O Hf O O O O Hf O O O O O O O Hf O Hf O Hf O O Hf O O Hf Hf Hf Hf O Hf Hf O O Hf O O Hf O O O O O O Hf Hf O Hf O O O O O Hf Hf Hf O O Hf O Hf O O Hf O O O O O Dy O O Dy Rb O Dy O Rb O O Dy O O Dy Dy", "tags": "101101000001100010010001011001010111111110001101100101011110111010010001211112222122122111112211122211121112211212122121211121121212222212211222111111111111111111", "positions_angstrom": [[3.195, 5.821, 11.829], [8.428, 9.501, 7.264], [1.304, 2.496, 9.391], [0.92, 5.721, 13.125], [6.46, 1.243, 5.788], [7.452, 6.946, 12.039], [7.334, 5.438, 5.505], [0.918, 10.482, 6.302], [5.293, 10.36, 8.032], [8.407, 6.592, 5.963], [3.147, 2.494, 5.871], [8.679, 5.693, 14.272], [6.666, 8.154, 11.163], [2.041, 4.934, 5.841], [6.105, 4.55, 7.754], [6.341, 0.931, 7.38], [5.298, 0.129, 9.613], [0.314, 2.493, 8.114], [7.405, 8.448, 7.96], [1.841, 9.891, 9.979], [0.814, 1.424, 7.024], [8.409, 8.034, 5.132], [5.873, 8.886, 7.571], [4.803, 5.3, 9.867], [0.693, 5.272, 6.709], [5.866, 1.471, 10.407], [5.405, 1.578, 11.901], [3.574, 0.929, 5.916], [9.287, 2.164, 8.508], [5.326, 2.764, 9.519], [3.861, 0.274, 7.392], [3.314, 9.554, 12.273], [2.281, 0.068, 5.404], [0.546, 9.485, 9.111], [0.075, 9.029, 13.705], [1.662, 5.23, 11.838], [5.15, 7.558, 10.949], [1.312, 6.784, 9.4], [9.055, 1.315, 9.897], [8.031, 7.068, 13.604], [2.011, 10.113, 11.599], [7.872, 6.982, 7.455], [10.147, 10.115, 5.353], [5.003, 0.852, 5.118], [6.574, 9.442, 12.065], [0.214, 7.957, 9.528], [0.218, 3.897, 7.373], [2.769, 1.298, 16.054], [1.923, 1.225, 11.73], [9.927, 5.966, 5.938], [1.153, 6.205, 7.936], [2.867, 7.17, 9.639], [7.592, 0.254, 5.127], [0.648, 9.546, 12.308], [3.555, 4.084, 7.881], [7.508, 1.383, 10.244], [1.125, 8.06, 14.557], [4.059, 1.643, 15.092], [1.054, 2.345, 11.007], [6.264, 4.364, 6.123], [4.016, 6.511, 10.591], [9.767, 10.386, 9.559], [0.865, 5.681, 10.484], [4.898, 4.13, 8.795], [9.93, 2.061, 11.08], [6.743, 2.852, 5.673], [3.355, 4.049, 6.256], [1.585, 3.637, 11.775], [0.94, 9.397, 7.506], [4.732, 4.597, 5.567], [8.635, 9.6, 5.655], [7.376, 8.276, 9.624], [4.529, 9.556, 22.067], [5.096, 9.371, 15.24], [7.643, 9.263, 18.763], [9.931, 5.386, 18.196], [7.296, 6.414, 19.602], [7.298, 0.81, 23.827], [2.0, 9.554, 21.861], [0.758, 2.556, 23.449], [7.298, 7.812, 23.838], [7.716, 4.432, 19.913], [7.298, 4.305, 23.833], [4.854, 4.31, 23.875], [0.581, 9.014, 16.413], [4.854, 7.804, 23.878], [4.533, 2.558, 22.062], [5.365, 9.723, 17.803], [9.864, 7.418, 16.318], [1.928, 5.756, 18.773], [0.061, 4.32, 20.589], [9.934, 10.161, 17.605], [6.003, 2.557, 23.456], [9.776, 9.556, 22.07], [1.024, 4.2, 17.274], [1.486, 2.294, 16.238], [3.999, 2.655, 19.116], [4.856, 0.809, 23.878], [7.249, 6.065, 21.878], [6.001, 9.556, 23.459], [7.56, 2.983, 17.237], [1.972, 2.997, 18.828], [7.746, 2.58, 19.262], [0.753, 6.057, 23.452], [0.548, 2.474, 20.056], [9.426, 9.6, 19.526], [0.61, 0.433, 19.986], [3.415, 7.807, 22.346], [5.997, 6.058, 23.459], [10.039, 4.074, 15.886], [5.617, 7.337, 19.85], [8.662, 7.808, 22.36], [4.66, 3.458, 17.526], [7.248, 9.558, 21.874], [3.844, 6.37, 19.126], [4.532, 6.059, 22.059], [10.11, 4.31, 23.88], [5.946, 1.634, 19.166], [2.051, 7.81, 23.825], [3.523, 0.628, 20.218], [9.778, 6.06, 22.066], [0.302, 6.153, 19.82], [2.113, 9.62, 19.724], [2.061, 8.942, 17.824], [3.418, 4.308, 22.344], [1.73, 5.484, 15.995], [0.526, 8.277, 19.788], [2.005, 2.559, 21.861], [3.231, 7.951, 20.221], [2.051, 4.304, 23.818], [0.2, 6.128, 14.886], [3.42, 0.807, 22.344], [8.666, 4.309, 22.358], [10.111, 0.808, 23.878], [9.78, 2.56, 22.066], [0.756, 9.554, 23.451], [8.799, 7.548, 20.257], [8.668, 0.808, 22.356], [2.051, 0.805, 23.815], [8.535, 0.879, 20.261], [3.858, 9.107, 16.733], [2.002, 6.063, 21.865], [10.109, 7.805, 23.882], [7.253, 2.563, 21.872], [9.761, 2.494, 18.493], [3.992, 4.45, 20.107], [7.113, 8.828, 16.511], [7.199, 6.586, 17.656], [4.108, 7.177, 17.326], [5.69, 1.554, 16.734], [8.389, 5.241, 9.915], [7.539, 0.488, 16.085], [5.86, 9.795, 19.876], [2.297, 10.25, 15.682], [4.264, 5.563, 14.948], [7.005, 7.559, 14.711], [3.523, 1.004, 17.514], [4.984, 10.414, 13.24], [10.179, 10.14, 14.854], [9.35, 8.023, 13.401], [9.42, 1.524, 16.39], [8.268, 5.076, 16.612]]}, "structure_after_r2SCAN": {"cell_angstrom": [10.5, 10.5, 29.0], "elements": "O O O O Si O O Si Si Si O O Si O O O O Si Si O O O O O Si Si O Si O O O O O Si Si Si O Si Si Si Si O O O O O O Si O O O O O O O O O O Si Si Si O O Si O O Si O O O Si O O O O O Hf O O Hf O O O O Hf O O O O O O O Hf O Hf O Hf O O Hf O O Hf Hf Hf Hf O Hf Hf O O Hf O O Hf O O O O O O Hf Hf O Hf O O O O O Hf Hf Hf O O Hf O Hf O O Hf O O O O O Dy O O Dy Rb O Dy O Rb O O Dy O O Dy Dy", "tags": "101101000001100010010001011001010111111110001101100101011110111010010001211112222122122111112211122211121112211212122121211121121212222212211222111111111111111111", "positions_angstrom": [[3.186, 5.83, 11.803], [8.428, 9.501, 7.264], [1.301, 2.543, 9.396], [0.869, 5.859, 13.028], [6.46, 1.243, 5.788], [7.419, 6.968, 11.97], [7.334, 5.438, 5.505], [0.918, 10.482, 6.302], [5.293, 10.36, 8.032], [8.407, 6.592, 5.963], [3.147, 2.494, 5.871], [8.691, 5.809, 14.168], [6.644, 8.185, 11.12], [2.041, 4.934, 5.841], [6.105, 4.55, 7.754], [6.341, 0.931, 7.38], [5.308, 0.142, 9.611], [0.314, 2.493, 8.114], [7.405, 8.448, 7.96], [1.86, 9.948, 9.906], [0.814, 1.424, 7.024], [8.409, 8.034, 5.132], [5.873, 8.886, 7.571], [4.8, 5.295, 9.87], [0.693, 5.272, 6.709], [5.885, 1.488, 10.389], [5.416, 1.658, 11.876], [3.574, 0.929, 5.916], [9.287, 2.164, 8.508], [5.345, 2.762, 9.488], [3.861, 0.274, 7.392], [3.286, 9.527, 12.193], [2.281, 0.068, 5.404], [0.546, 9.49, 9.101], [-0.012, 9.165, 13.57], [1.647, 5.255, 11.817], [5.136, 7.585, 10.889], [1.32, 6.789, 9.388], [9.066, 1.31, 9.895], [7.99, 7.159, 13.524], [2.009, 10.145, 11.527], [7.872, 6.982, 7.455], [10.147, 10.115, 5.353], [5.003, 0.852, 5.118], [6.54, 9.483, 12.004], [0.234, 7.967, 9.547], [0.218, 3.897, 7.373], [2.731, 1.412, 15.866], [1.985, 1.259, 11.689], [9.927, 5.966, 5.938], [1.153, 6.205, 7.936], [2.872, 7.182, 9.612], [7.592, 0.254, 5.127], [0.598, 9.633, 12.17], [3.555, 4.084, 7.881], [7.524, 1.389, 10.251], [1.042, 8.202, 14.411], [4.037, 1.726, 14.912], [1.068, 2.372, 11.012], [6.264, 4.364, 6.123], [4.012, 6.522, 10.568], [9.762, 10.381, 9.54], [0.885, 5.644, 10.428], [4.898, 4.13, 8.795], [9.952, 2.045, 11.079], [6.743, 2.852, 5.673], [3.355, 4.049, 6.256], [1.539, 3.658, 11.837], [0.94, 9.397, 7.506], [4.732, 4.597, 5.567], [8.635, 9.6, 5.655], [7.386, 8.305, 9.609], [4.485, 9.711, 21.866], [5.084, 9.421, 15.087], [7.577, 9.414, 18.592], [9.873, 5.525, 17.994], [7.216, 6.589, 19.411], [7.254, 0.964, 23.626], [1.956, 9.709, 21.66], [0.714, 2.711, 23.248], [7.254, 7.967, 23.637], [7.552, 4.586, 19.594], [7.254, 4.46, 23.632], [4.811, 4.465, 23.674], [0.527, 9.189, 16.261], [4.81, 7.959, 23.677], [4.489, 2.713, 21.861], [5.292, 9.838, 17.61], [9.832, 7.584, 16.195], [1.86, 5.889, 18.62], [-0.1, 4.465, 20.375], [9.88, 10.341, 17.429], [5.959, 2.712, 23.254], [9.732, 9.71, 21.869], [0.966, 4.286, 17.116], [1.454, 2.411, 16.042], [3.954, 2.784, 18.919], [4.812, 0.963, 23.677], [7.205, 6.22, 21.677], [5.958, 9.711, 23.258], [7.506, 3.09, 16.998], [1.918, 3.123, 18.672], [7.694, 2.724, 19.019], [0.709, 6.212, 23.25], [0.47, 2.619, 19.875], [9.365, 9.754, 19.339], [0.561, 0.587, 19.811], [3.371, 7.961, 22.146], [5.953, 6.212, 23.258], [9.998, 4.191, 15.729], [5.54, 7.503, 19.658], [8.618, 7.963, 22.159], [4.611, 3.59, 17.328], [7.204, 9.713, 21.673], [3.767, 6.506, 18.97], [4.488, 6.213, 21.858], [10.066, 4.465, 23.679], [5.902, 1.76, 18.939], [2.007, 7.964, 23.624], [3.504, 0.768, 20.017], [9.734, 6.215, 21.865], [0.219, 6.307, 19.621], [2.062, 9.778, 19.529], [2.017, 9.092, 17.638], [3.374, 4.462, 22.142], [1.711, 5.579, 15.866], [0.463, 8.434, 19.572], [1.961, 2.714, 21.66], [3.165, 8.112, 20.026], [2.007, 4.458, 23.617], [0.181, 6.256, 14.803], [3.376, 0.962, 22.143], [8.622, 4.463, 22.157], [10.067, 0.963, 23.677], [9.736, 2.715, 21.865], [0.712, 9.709, 23.25], [8.747, 7.691, 20.06], [8.624, 0.962, 22.154], [2.007, 0.959, 23.614], [8.497, 1.049, 20.054], [3.811, 9.185, 16.543], [1.958, 6.218, 21.664], [10.065, 7.96, 23.681], [7.209, 2.717, 21.671], [9.726, 2.651, 18.27], [3.938, 4.583, 19.917], [7.047, 8.933, 16.362], [7.161, 6.769, 17.472], [4.046, 7.271, 17.161], [5.646, 1.652, 16.549], [8.378, 5.192, 9.947], [7.483, 0.585, 15.914], [5.778, 9.943, 19.687], [2.268, 10.364, 15.487], [4.292, 5.505, 14.893], [6.925, 7.567, 14.621], [3.465, 1.146, 17.336], [4.928, 10.468, 13.143], [10.13, 10.316, 14.685], [9.226, 8.208, 13.282], [9.346, 1.667, 16.158], [8.209, 5.202, 16.463]]}, "notes_on_the_results": {"known_limit": "Where our DFT code holds a lanthanide's 4f shell in the core, it uses pslibrary's PAW files with an added f projector. That projector was set by agreement with VASP, so a repeat in VASP isn't wholly independent. "}, "run_times": ["melt and quench of 2 cells with the learned potential PET-MAD, 64 runs (162 atoms): 2,013 to 7,165 s each on 4 vCPUs (AMD EPYC, Intel Xeon).", "r²SCAN relaxation in our DFT code, 127 runs (162 atoms): 134 to 1,082 s each on 16 vCPUs (AMD EPYC, Intel Xeon).", "HSE06 single point in our DFT code, 4 runs (162 atoms): 441 to 840 s each on 16 vCPUs (AMD EPYC, Intel Xeon)."]}